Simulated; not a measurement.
{"formula": "LiAgTe", "space_group": "F-43m", "property": "effective masses", "method": {"name": "r²SCAN without spin–orbit coupling or phonons, as the bare bands' conductivity masses, averaged over each edge's carriers at 300 K", "program": "The DFT code and BoltzTraP2 26.3.1", "known_error": "In our tests against HSE06 with spin–orbit coupling, r²SCAN's mean masses were 8% off for the electrons of 12 semiconductors and 13% off for the holes of nine, which were mostly too light."}, "notes": ["The distance to the next band is the least at one k-point, among the states within 0.1 eV of the edge.", "Spin–orbit coupling on its heavy atoms can change the masses markedly.", "Spin–orbit coupling splits a degenerate valence top, and in our tests on nine cubic crystals made the holes' density-of-states mass 1.8 times lighter.", "The remaining notes are on the crystal's structure and ground state.", "r²SCAN puts Cu's and Ag's filled d levels too high, so such a compound's gap is typically 0.6 to 1.1 eV too narrow, and can close.", "With spin–orbit coupling a gap in r²SCAN is usually too narrow, so it needn't be nearer the real one than the gap without."], "caution": "The crystal's structure or ground state is in some doubt; see the notes after the results.", "values": {"electron_mass_mₑ": 0.095, "electron_density_of_states_mass_mₑ": 0.088, "effective_density_of_conduction_states_at_300_K_per_cm3": 6.5e+17, "conduction_bottom_at": "Γ", "distance_to_the_next_conduction_band_eV": 3.47, "hole_mass_mₑ": 0.42, "hole_density_of_states_mass_mₑ": 1.3, "effective_density_of_valence_states_at_300_K_per_cm3": 3.8e+19, "valence_top_at": "Γ", "distance_to_the_next_valence_band_eV": 0.0}, "structure": {"cell": {"a": 6.508}, "sites": [["Li", "4a", 0, 0, 0], ["Ag", "4c", 0.25, 0.25, 0.25], ["Te", "4b", 0.5, 0.5, 0.5]], "relaxed_in": "r²SCAN", "starting_structure": "a calculated one from the Alexandria database"}, "ground_state": {"method": "r²SCAN", "program": "dft", "energy_above_hull_meV_per_atom": 45, "magnetic_order": "none"}, "notes_on_the_results": {"notes": ["Three bands meet at the valence top, to within 5 meV.", "The remaining notes are on the crystal's structure and ground state.", "Another structure of this formula, one from OQMD in space group F-43m too but with its atoms arranged differently, lies 34 meV per atom below the crystal."]}, "run_times": {"this_property": ["r²SCAN single point with band energies, 6 runs (3 atoms, 7×7×7 k-mesh): from 6 s (bands at 35 k-points) to 10 s (bands at 320 k-points) on 4 vCPUs (Intel Xeon), summing to 48 s.", "BoltzTraP2, band interpolation and Boltzmann transport (3 atoms, 4 bands, 372 irreducible k-points): 18 s on 4 vCPUs (AMD EPYC).", "Together these used 4.4 vCPU-minutes."]}}